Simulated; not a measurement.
{"conductor": "W (bcc)", "grain_boundary": "asymmetric 52.2° boundary (3 -4 0)/(2 -11 10) (Σ75)", "guest": "F", "series": ["2.66 guests per nm² at the asymmetric 52.2° boundary (3 -4 0)/(2 -11 10) (Σ75) of W (bcc)"], "method_of_the_energies": "Plane-wave PAW DFT in our DFT code, at 0 K, without vibrations or spin–orbit coupling. The periodic cell has 298 atoms, and two boundaries about 16 Å apart, which an inversion makes alike. r²SCAN relaxed its atoms (to 0.015 eV/Å, on a coarser mesh, and without the program's test for saddles) and its third vector. The energies are single points on a mesh of 14 k-points in the whole zone, in a single layer along the normal, with a Gaussian smearing of 0.15 eV extrapolated to none, and with the search for lower electronic states on. Those in PBEsol and RPBE are on r²SCAN's structures, scaled evenly to each method's own bulk volume. The plane waves fade out smoothly around 570 eV in r²SCAN, 510 eV in PBEsol and 510 eV in RPBE. The segregation energy is the mean cost of moving a guest to the boundary from the perfect crystal, so a negative one favours the boundary. In the perfect crystal the guest has the lowest of 3 forms that r²SCAN relaxed, in holes that a learned potential proposed or in an atom's place. That cell is fixed, and has 144 sites and 64 k-points. Any of the host's atoms that are gained or lost count at the bulk's energy. The clean boundary has the same cutoffs and k-points.", "method_of_the_resistance": "Landauer transmission at zero bias between two semi-infinite perfect crystals, from plane-wave PAW DFT in our DFT code, in r²SCAN, PBEsol and LAK (the meta-GGA of Lebeda, Aschebrock and Kümmel), all on one structure. The junction's potential comes from a slab of 432 atoms, with about 15 Å or more of each crystal, k-points that span 38 Å or more, a Gaussian smearing of 0.1 eV and no search for lower electronic states. Each crystal's potential comes from a bulk run of its own. The plane waves fade out smoothly around 570 eV in r²SCAN, 510 eV in PBEsol and 570 eV in LAK. The conductance per area, G, is averaged over the electrons' energies at 300 K, with the atoms at rest, and is summed over 32 inequivalent k-points in r²SCAN, on a fixed mesh of 10×6. With G₁ and G₂ the perfect crystals' ballistic conductances, the specific resistance is 1/G − (1/G₁ + 1/G₂)/2, a formula that takes the arriving electrons' directions to be randomised. 1 fΩ m² is 10⁻¹⁵ Ω m². The junction is one boundary of the periodic cell, cut midway to the next on each side, and not relaxed again. The program's second, refined self-consistent run was left out.", "structure_found_by": "The clean boundary is the lowest that r²SCAN relaxed after a search on learned potentials. Each of its repeats was given 4 guests. 2 independent searches, and one more from their best, made 2,207 trials on the learned PET-MAD-XS, many with annealing, that varied the guests' places and the host's atoms. The learned PET-MAD ranked the best, and another learned potential annealed the lowest again. r²SCAN relaxed 7 candidates, and this is the lowest that ended soundly, as the relaxation's mesh ranked them. No larger repeat was tried, and the search kept the boundary to a layer about 10 Å thick. The host could rebuild, so the added resistance includes any change of the host's own form, and the segregation energy any gain that the clean boundary's search had missed.", "tests": "For three lone O and C atoms at such boundaries in Ru and Cu, finer meshes at the boundary changed the segregation energy by at most 0.025 eV (2.5%). A finer sum over k-points, with 15 Å of each crystal in place of 11, changed the added resistance by at most 3% of itself. Thicker grains weren't tested with a guest. Without one, grains about 1.7 times as thick changed the resistance by 7% in MoSi2, by 4% in Cu and by under 2% in seven other conductors. On 15 ordered grain boundaries in 11 conductors, 25 Å of each crystal in the slab changed the resistance by at most 0.5%. As a second code, SIESTA with TBtrans repeated 21 of our smaller general boundaries and faults in PBEsol, on the same structures and by the same formula. Of those, 9 had guests, and all were drawn at random. Our DFT code's whole resistance differed from SIESTA's by a median 0.9%, and by at most 19%.", "lab_check": "We found no usable measurement of what a known amount of an impurity adds to a boundary's resistance. On elemental metals' clean boundaries this method missed its lab check, as in earlier studies, since real polycrystals resisted up to several times as much. These energies haven't been compared with measurements.", "geometry": {"chosen": "At random, from the boundaries with unlike planes on the two sides that fit a small periodic cell, are turned by over 15° and lie over 10° from a symmetric one, leaving out those near Σ3 to Σ11. It stands for a general boundary, but isn't a draw from a real film's.", "lower grain": {"plane": "(3 -4 0)", "along_x": "[0 0 -1]"}, "upper grain": {"plane": "(2 -11 10)", "along_x": "[-1 -2 -2]"}, "disorientation_deg": 52.2, "that_smallest_equivalent_rotation's_axis_from_the_boundary's_normal_deg": 90, "sigma": 75, "largest_strain_of_either_grain_in_the_plane_percent": 0.0, "r²SCAN_lattice_constants_A": [3.169, 3.169, 3.169]}, "doubts": ["Some of these results are doubtful; see the notes after them."], "guests_per_nm2": 2.66, "segregation_energy_eV": {"r²SCAN": -4.4, "PBEsol": -4.1, "RPBE": -4.02}, "resistance": {"r²SCAN": {"specific_resistance_fOhm_m2": 1.7, "conductance_per_fOhm_m2": 0.3421, "perfect_crystal's_ballistic_conductance_per_fOhm_m2": {"lower grain": 0.812, "upper grain": 0.82}, "percent_of_channels_reflected": {"lower grain": 57.9, "upper grain": 58.3}, "percent_that_must_reflect_for_want_of_a_channel_at_the_same_wavevector_of_this_cell": {"lower grain": 8.0, "upper grain": 9.0}, "change_in_the_resistance_on_every_other_k_point_percent": 0.6}, "PBEsol": {"specific_resistance_fOhm_m2": 1.56, "conductance_per_fOhm_m2": 0.3728, "perfect_crystal's_ballistic_conductance_per_fOhm_m2": {"lower grain": 0.887, "upper grain": 0.899}, "percent_of_channels_reflected": {"lower grain": 58.0, "upper grain": 58.5}, "percent_that_must_reflect_for_want_of_a_channel_at_the_same_wavevector_of_this_cell": {"lower grain": 8.0, "upper grain": 9.0}, "change_in_the_resistance_on_every_other_k_point_percent": 1.1}, "LAK": {"specific_resistance_fOhm_m2": 2.02, "conductance_per_fOhm_m2": 0.2913, "perfect_crystal's_ballistic_conductance_per_fOhm_m2": {"lower grain": 0.711, "upper grain": 0.707}, "percent_of_channels_reflected": {"lower grain": 59.0, "upper grain": 58.8}, "percent_that_must_reflect_for_want_of_a_channel_at_the_same_wavevector_of_this_cell": {"lower grain": 9.0, "upper grain": 9.0}, "change_in_the_resistance_on_every_other_k_point_percent": -1.5}, "PBEsol+SOC": {"no_result": "It ran out of memory."}}, "its_range_across_methods_as_percent_of_their_mean": 26.1, "resistivity_that_one_such_boundary_across_a_line_every_10_nm_would_add_uOhm_cm": {"r²SCAN": 17.0, "PBEsol": 15.6, "LAK": 20.2}, "the_clean_boundary": {"r²SCAN_energy_J_m2": 2.64, "specific_resistance_fOhm_m2": {"r²SCAN": 1.63, "PBEsol": 1.48, "LAK": 2.01}}, "added_resistance": {"fOhm_m2": {"r²SCAN": 0.07, "PBEsol": 0.09, "LAK": 0.02}, "as_percent_of_the_clean": {"r²SCAN": 4.4, "PBEsol": 5.8, "LAK": 0.8}, "agreement": "It's within our margin of 1.5% in some of the methods.", "fOhm_m2_on_every_other_k_point": {"r²SCAN": 0.1, "PBEsol": 0.09, "LAK": 0.08}}, "the_boundary": {"about": "In r²SCAN, against the perfect crystal with as many atoms. An atom is disturbed if its dozen or so nearest neighbours lie, as a root mean square, over 0.27 Å from their places on either side. Those counts, the distances and the holes are of the host's atoms alone. A guest's neighbours reach to 1.25 times its shortest bond to another element, allowing for the atoms' sizes.", "guests": [{"height_over_the_boundary's_plane_A": 1.6, "neighbours_A": [["W", 2.06], ["W", 2.1], ["F", 2.17], ["W", 2.17]], "Voronoi_volume_A3": 11.6, "Bader_charge_e": -0.73}, {"height_over_the_boundary's_plane_A": -0.6, "neighbours_A": [["W", 2.23], ["W", 2.24], ["W", 2.3], ["F", 2.4], ["W", 2.46]], "Voronoi_volume_A3": 14.3, "Bader_charge_e": -0.79}, {"height_over_the_boundary's_plane_A": 0.5, "neighbours_A": [["W", 2.1], ["W", 2.18], ["W", 2.25]], "Voronoi_volume_A3": 14.2, "Bader_charge_e": -0.77}, {"height_over_the_boundary's_plane_A": 0.1, "neighbours_A": [["W", 2.07], ["W", 2.13], ["F", 2.17], ["W", 2.25]], "Voronoi_volume_A3": 12.6, "Bader_charge_e": -0.73}], "the_guest_in_the_bulk": {"sort": "in an atom's place", "neighbours_A": [["W", 2.19], ["W", 2.32], ["W", 2.33], ["W", 2.35], ["W", 2.36]], "Voronoi_volume_A3": 15.0, "Bader_charge_e": -0.79}, "host's_atoms_gained_by_each_repeat": -1, "with_the_guests": {"repeat's_area_A2": 150.6, "excess_volume_A3_per_A2": 0.5, "disturbed_atoms_per_nm2": 35.8, "thickness_of_their_layer_A": 7.5, "change_in_pairs_within_3.83_A_per_nm2": {"W–W": -15.9}, "shortest_distances_A": {"W–W": {"here": 2.5, "in_the_bulk": 2.74}}, "roomiest_hole's_distance_to_its_atoms_A": {"here": 2.85, "in_the_bulk": 1.77}}, "clean": {"repeat's_area_A2": 150.6, "excess_volume_A3_per_A2": 0.27, "disturbed_atoms_per_nm2": 31.2, "thickness_of_their_layer_A": 5.3, "change_in_pairs_within_3.83_A_per_nm2": {"W–W": -8.0}, "shortest_distances_A": {"W–W": {"here": 2.43, "in_the_bulk": 2.74}}, "roomiest_hole's_distance_to_its_atoms_A": {"here": 2.26, "in_the_bulk": 1.77}}}, "structure": {"repeat_in_the_plane_A": [[9.507, 0.0, 0.0], [-3.169, 15.8449, 0.0]], "lower_crystal": {"fills_the_heights_below_A": 0.0, "vectors_A": [[-3.169, 0.0, 0.0], [0.0, -15.8449, 0.0], [1.5845, -2.2183, 0.3169]], "atoms_A": [["W", 2.377, 9.032, -0.158]]}, "atoms_between_A": [["W", 3.98, 6.815, 0.156], ["W", 7.148, 6.816, 0.158], ["W", 0.814, 6.805, 0.166], ["W", 5.583, 4.582, 0.454], ["W", 2.412, 4.581, 0.454], ["W", -0.752, 4.58, 0.467], ["W", 3.992, 2.354, 0.752], ["W", 7.158, 2.355, 0.766], ["W", 0.821, 2.35, 0.77], ["W", 2.376, 0.151, 1.118], ["W", 8.706, 0.154, 1.125], ["W", 5.539, 0.159, 1.135], ["W", -2.417, 13.814, 1.456], ["W", 0.756, 13.811, 1.465], ["W", 3.917, 13.814, 1.465], ["W", -0.844, 11.586, 1.743], ["W", 5.492, 11.603, 1.746], ["W", 2.328, 11.591, 1.758], ["W", 7.101, 9.355, 2.023], ["W", 0.783, 9.335, 2.032], ["W", 3.941, 9.353, 2.036], ["W", 5.584, 7.119, 2.376], ["W", 2.41, 7.108, 2.392], ["W", -0.764, 7.113, 2.395], ["W", 4.023, 4.905, 2.647], ["W", 7.2, 4.916, 2.658], ["W", 0.856, 4.905, 2.674], ["W", 2.43, 2.666, 2.934], ["W", 5.606, 2.68, 2.941], ["W", 8.761, 2.662, 2.955], ["W", 0.749, 0.449, 3.391], ["W", 3.938, 0.458, 3.405], ["W", 7.075, 0.466, 3.423], ["W", -0.869, 14.128, 3.706], ["W", 5.463, 14.148, 3.712], ["W", 2.29, 14.159, 3.75], ["W", 0.701, 11.909, 3.937], ["W", 7.035, 11.94, 3.94], ["W", 3.864, 11.923, 3.949], ["W", -0.84, 9.646, 4.161], ["W", 5.499, 9.666, 4.191], ["W", 2.361, 9.621, 4.217], ["W", 4.043, 7.418, 4.586], ["W", 7.19, 7.393, 4.587], ["W", 0.844, 7.379, 4.675], ["W", 5.693, 5.213, 4.894], ["W", 2.544, 5.186, 4.902], ["W", -0.636, 5.188, 4.924], ["W", 4.131, 2.964, 5.04], ["W", 0.958, 2.986, 5.054], ["W", 7.281, 2.986, 5.063], ["W", 2.257, 0.763, 5.631], ["W", 8.511, 0.727, 5.754], ["W", -2.543, 14.48, 6.051], ["W", 3.722, 14.431, 6.077], ["W", 0.577, 14.388, 6.094], ["W", 2.184, 12.153, 6.127], ["W", 5.38, 12.295, 6.128], ["W", -1.004, 12.172, 6.141], ["W", 0.644, 9.899, 6.217], ["W", 7.069, 9.919, 6.266], ["W", 3.842, 10.011, 6.367], ["W", 5.184, 0.783, 6.399], ["F", 7.391, 7.763, 6.772], ["W", 2.48, 7.6, 6.853], ["W", 4.311, 5.277, 7.09], ["W", -0.367, 2.955, 7.189], ["W", 2.878, 2.978, 7.203], ["W", 1.187, 5.212, 7.241], ["W", 6.031, 3.248, 7.253], ["W", 7.595, 5.369, 7.297], ["F", 5.434, 9.303, 7.488], ["W", -0.06, 7.611, 7.79], ["F", 4.389, 7.241, 7.843], ["W", 1.955, 9.899, 8.347], ["W", -0.815, 10.507, 8.39], ["W", 6.046, 11.24, 8.447], ["W", 3.46, 12.123, 8.45], ["W", 0.753, 12.744, 8.477], ["W", -1.881, 13.461, 8.486], ["W", 5.023, 14.293, 8.492], ["W", -0.329, 15.788, 8.581], ["W", 2.308, 14.993, 8.599], ["W", 0.188, 0.671, 8.758], ["F", 6.351, 7.958, 8.923], ["W", 7.044, 1.337, 8.983], ["W", 4.357, 2.039, 9.227], ["W", 1.589, 2.894, 9.409], ["W", 8.454, 3.7, 9.49], ["W", 5.838, 4.4, 9.587], ["W", 3.199, 5.025, 9.647], ["W", 0.591, 5.867, 9.772], ["W", 7.535, 6.537, 9.908], ["W", 4.79, 7.241, 10.061], ["W", 2.253, 7.993, 10.15], ["W", -0.324, 8.787, 10.274], ["W", 6.549, 9.54, 10.397], ["W", 3.887, 10.267, 10.44], ["W", 1.248, 11.054, 10.601], ["W", -1.393, 11.77, 10.657], ["W", 5.477, 12.512, 10.704], ["W", 2.833, 13.273, 10.782], ["W", 0.175, 14.002, 10.828], ["W", -2.464, 14.729, 10.886], ["W", 4.401, 15.462, 11.01], ["W", 4.906, 0.32, 11.139], ["W", 2.246, 1.051, 11.269], ["W", 9.098, 1.793, 11.396], ["W", 6.451, 2.534, 11.52], ["W", 3.797, 3.269, 11.644], ["W", 1.137, 4.018, 11.79], ["W", 8.016, 4.753, 11.901], ["W", 5.366, 5.503, 11.978], ["W", 2.72, 6.212, 12.112], ["W", 0.115, 6.968, 12.232], ["W", 7.003, 7.719, 12.329], ["W", 4.364, 8.447, 12.407], ["W", 1.739, 9.203, 12.535], ["W", -0.899, 9.963, 12.651], ["W", 5.975, 10.706, 12.739], ["W", 3.349, 11.444, 12.821], ["W", 0.695, 12.202, 12.926], ["W", -1.949, 12.948, 13.005], ["W", 4.921, 13.677, 13.092], ["W", 2.272, 14.404, 13.199], ["W", -0.378, 15.144, 13.289], ["W", 0.144, 0.026, 13.394], ["W", 6.999, 0.753, 13.509], ["W", 4.354, 1.489, 13.633], ["W", 1.705, 2.222, 13.747], ["W", 8.56, 2.952, 13.868], ["W", 5.918, 3.69, 13.982], ["W", 3.284, 4.434, 14.088], ["W", 0.636, 5.171, 14.209], ["W", 7.501, 5.914, 14.309], ["W", 4.868, 6.66, 14.409], ["W", 2.24, 7.405, 14.518], ["W", -0.393, 8.15, 14.625], ["W", 6.469, 8.894, 14.723], ["W", 3.843, 9.645, 14.823], ["W", 1.211, 10.39, 14.93], ["W", -1.432, 11.136, 15.029], ["W", 5.436, 11.878, 15.131], ["W", 2.798, 12.62, 15.229], ["W", 0.155, 13.359, 15.331], ["W", -2.49, 14.095, 15.439], ["W", 4.375, 14.829, 15.544], ["W", 1.728, 15.562, 15.653], ["W", 2.25, 0.447, 15.769]], "upper_crystal": {"fills_the_heights_above_A": 15.821, "vectors_A": [[-9.507, 0.0, 0.0], [3.169, -15.8449, 0.0], [-2.6408, 0.7394, 0.1056]], "atoms_A": [["W", 9.114, 1.184, 15.874]]}}, "notes_on_the_results": {"doubts": ["The host has changed its form, which the added resistance includes. With the guests taken out again, r²SCAN relaxes it to 3.16 eV a repeat above the clean form, where it has 1.56 fΩ m² against the clean form's 1.63."]}, "run_times": ["search for the boundary's low forms, on the learned potentials PET-MAD-XS and PET-MAD, 3 runs: 4,726 to 4,762 s each on 32 vCPUs (AMD EPYC).", "anneals by molecular dynamics, and relaxations with a learned potential, and not DFT (298 atoms): 781 s on one shared H100.", "r²SCAN relaxation of a form of the boundary, in our DFT code, 7 runs (298 atoms): 26 to 32 s each on one H100.", "r²SCAN single points of the grains' perfect crystals, in our DFT code (1 atoms): 12 s on 16 vCPUs (AMD EPYC 9755).", "r²SCAN relaxation of the clean boundary, in our DFT code (292 atoms): 17 s on one H100.", "relaxations of the guest in the perfect crystal's holes, on the learned potential PET-MAD (145 atoms): 62 s on 32 vCPUs (AMD EPYC).", "r²SCAN relaxation of the guest in the perfect crystal, in our DFT code, 3 runs (144 to 145 atoms): 761 to 1,006 s each on 16 vCPUs (AMD EPYC, Intel Xeon).", "r²SCAN single point of the perfect supercell, in our DFT code (144 atoms): 148 s on 16 vCPUs (Intel Xeon).", "r²SCAN single point of the guest in the perfect crystal, in our DFT code (144 atoms): 112 s on one H100.", "r²SCAN single point of the perfect supercell, in our DFT code (144 atoms): 77 s on one H100.", "PBEsol relaxation of the bulk, in our DFT code (1 atoms): 9 s on one H200.", "PBEsol single point of the guest in the perfect crystal, in our DFT code (144 atoms): 65 s on one H100.", "PBEsol single point of the perfect supercell, in our DFT code (144 atoms): 40 s on one H100.", "RPBE relaxation of the bulk, in our DFT code (1 atoms): 7 s on one H200.", "RPBE single point of the guest in the perfect crystal, in our DFT code (144 atoms): 71 s on one H100.", "RPBE single point of the perfect supercell, in our DFT code (144 atoms): 38 s on one H100.", "r²SCAN single point of the bicrystal with its guests, in our DFT code (298 atoms): 214 s on one H100.", "r²SCAN single points of the grains' perfect crystals, in our DFT code (1 atoms): 19 s on one H100.", "PBEsol single point of the bicrystal with its guests, in our DFT code (298 atoms): 99 s on one H100.", "PBEsol single points of the grains' perfect crystals, in our DFT code (1 atoms): 24 s on one H100.", "RPBE single point of the bicrystal with its guests, in our DFT code (298 atoms): 119 s on one H100.", "RPBE single points of the grains' perfect crystals, in our DFT code (1 atoms): 13 s on one H100.", "r²SCAN single point of the bicrystal, in our DFT code (292 atoms): 190 s on one H100.", "PBEsol single point of the bicrystal, in our DFT code (292 atoms): 88 s on one H100.", "RPBE single point of the bicrystal, in our DFT code (292 atoms): 107 s on one H100.", "r²SCAN transmission in our DFT code, 3 runs (428 to 432 atoms): 898 to 980 s each on one H100.", "PBEsol transmission in our DFT code, 2 runs (429 to 432 atoms): 782 to 795 s each on one H100.", "LAK transmission in our DFT code, 2 runs (429 to 432 atoms): 934 to 1,000 s each on one H100.", "transmission in our DFT code, with no result as it ran out of memory, 4 runs: 33 to 46 s each on one H100.", "PBEsol+SOC transmission in our DFT code, in which at least one calculation stopped for want of memory, 4 runs: 3 to 752 s each on 32 vCPUs (AMD EPYC, Intel Xeon).", "r²SCAN relaxation of the boundary with its guests taken out again, in our DFT code (290 atoms): 37 s on one H100."]}